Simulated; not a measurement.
{"formula": "PdPb2", "space_group": "I4/mcm", "property": "relaxed structure and ground state", "method": {"name": "OFR2", "program": "VASP 6.6.1", "in_general": "The crystal is relaxed with density functional theory in VASP, a plane-wave PAW code, using OFR2, a meta-GGA functional that takes the density's Laplacian in place of the orbitals' kinetic energy, with spin. DFT starts from a learned potential's guess (PET-MAD or PET-OMat) where that lies near the starting structure, and from the starting structure too where the guess goes far. A few collinear magnetic orders are tried wherever a moment survives, and the relaxation keeps the starting symmetry unless such an order lowers it. All this is at 0 K, for perfectly ordered crystals, without zero-point energy, spin–orbit coupling, a Hubbard U or long-range dispersion forces. VASP gives the energies, forces and stresses, and our own optimiser moves the atoms and the cell, with the stress corrected for the finite cutoff. In our tests 14 of 17 magnets with up to four atoms gave a result, for 4 to 38 core-hours each, and most larger ones hadn't after three hours on 16 CPUs. Its stress missed its energy's slope by enough to move the volumes of elemental H, Mn and Fe by 4 to 5%, and its forces on Zr were noisy by up to 0.08 eV/Å. Two elements that it doesn't take here converged in it to energies that seem too low by over 0.1 eV per atom, and a compound could do the same.", "caveats": ["In our tests this functional took one or more elements, which it isn't run on, to energies that seem too low by over 0.1 eV per atom. A compound could do the same."]}, "values": {"volume_Å3_per_atom": 23.04, "density_g_per_cm3": 12.51, "formation_energy_eV_per_atom": -0.212, "band_gap_eV": 0.0, "magnetic_order": "none"}, "structure": {"cell": {"a": 6.863, "c": 5.87}, "sites": [["Pd", "4a", 0, 0, 0.25], ["Pb", "8h", 0.1631, 0.6631, 0]], "relaxed_in": "OFR2", "starting_structure": "a measured one from the Crystallography Open Database", "before_relaxation": {"space_group": "I4/mcm", "cell": {"a": 6.865, "c": 5.844}, "sites": [["Pd", "4a", 0, 0, 0.25], ["Pb", "8h", 0.1636, 0.6636, 0]]}}, "measured": ["Measured at an unlisted temperature: a = 6.865 Å and c = 5.844 Å (Havinga et al., Journal of the Less-Common Metals 27, 169, 1972; COD 1524520). The relaxed volume is 0.4% larger. In the measured cell, the relaxed fractional coordinates put every atom within 0.01 Å of its measured place."], "notes_on_the_results": {"notes": ["Relaxed PdPb₂: space group I4/mcm, 6 atoms in the primitive cell, 23.04 Å³ per atom, 12.51 g/cm³", "Neighbours: Pd has 2 Pd at 2.93 Å and 8 Pb at 2.96 Å. Pb has 4 Pd at 2.96 Å and 11 Pb at 3.17 to 3.69 Å.", "Formation energy: −0.212 eV per atom, from fcc Pd (space group Fm-3m, ferromagnetic in OFR2, unlike the real metal) and fcc Pb (space group Fm-3m).", "Magnetism: no moments. No lower state came from starting with parallel spins.", "Band gap (OFR2): none, so it is a metal. The density of states at the Fermi level, averaged over about 0.1 eV, is 0.49 per eV per atom."]}, "run_times": {"this_calculation": ["VASP, OFR2 single point, 4 runs (6 atoms): from 1.8 min (192 k-points, light settings) to 10 min (7×7×7 k-mesh) on 4 vCPUs (AMD EPYC), summing to 20 min.", "The learned potential PET-OMat, finite-difference Hessian to precondition DFT's relaxation, 2 runs (6 atoms): 11 to 13 s each on 4 vCPUs.", "VASP, OFR2 relaxation, 2 runs (6 atoms): 5.1 min (144 k-points, 4 steps) and 9.2 min (7×7×7 k-mesh, 3 steps) on 16 vCPUs (AMD EPYC).", "VASP, OFR2 single point with band energies (6 atoms, 7×7×7 k-mesh, bands at 84 k-points): 3.6 min on 16 vCPUs (AMD EPYC).", "Together these used 6.1 vCPU-hours."]}}